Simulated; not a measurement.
{"formula": "NaEuPS4", "space_group": "P2_1/m", "property": "phonon spectrum", "method": {"name": "harmonic phonons by finite displacements in r²SCAN", "program": "Our DFT code for the forces and phonopy 4.13 for the interpolation, with our own scripts for the force constants and sums", "known_error": "In our tests of r²SCAN, 11 of 136 crystals with a measured structure had an imaginary mode, and in 7 crystals whose lowest mode was at 20i to 73i cm⁻¹, VASP's lay within 9 cm⁻¹ of it."}, "notes": ["The force constants are from frozen waves at 8 distinct wavevectors, on a superlattice that is at least 13 Å across.", "The LO–TO splitting is from Born charges and ε∞ found by perturbation theory in our DFT code with PBEsol+U, on the crystal as relaxed in PBEsol+U, with a U of 8.8 eV on Eu, so the longitudinal modes and the highest frequency are less sure than the rest.", "The optical frequencies at Γ are without the shift of the longitudinal modes.", "The zone's boundary is listed only where a wave doubles the cell.", "The dispersion's lines are in the reciprocal axes of the conventional cell, and run from Γ up to the wave that doubles the primitive cell. A point with * is interpolated, which is least sure for the lowest branches, and can make a real mode imaginary. At ζ = 0 the longitudinal modes have their shift for that direction.", "A negative frequency is an imaginary one.", "Wavevectors q are in the reciprocal axes of the conventional cell.", "The remaining notes are on the crystal's structure and ground state.", "r²SCAN can make the volume of a compound of divalent Eu 5% too small.", "r²SCAN puts europium's filled 4f states too high, so the real gap may be much wider than r²SCAN's.", "r²SCAN can choose the wrong magnetic order, or give one to a crystal that really has none."], "caution": "Some of these results are doubtful; see the notes after them.", "values": {"has_imaginary_modes": true, "most_imaginary_frequency_cm-1": -55, "most_imaginary_at": "Γ", "highest_frequency_cm-1": 607, "optical_frequencies_at_gamma_cm-1": [-55, -12, 38, 60, 67, 74, 85, 88, 93, 93, 117, 121, 125, 127, 129, 130, 135, 139, 142, 159, 160, 189, 209, 220, 222, 244, 245, 275, 277, 287, 289, 419, 421, 533, 537, 549, 558, 572, 576], "highest_longitudinal_frequency_at_gamma_cm-1": 601, "frequencies_at_zone_boundary_cm-1": {"q = (1/2, 0, 0)": [-45, -43, 26, 37, 37, 42, 69, 71, 73, 76, 94, 100, 103, 107, 117, 117, 125, 127, 132, 142, 147, 148, 158, 163, 191, 207, 224, 224, 244, 245, 276, 278, 286, 291, 418, 420, 534, 539, 548, 560, 584, 594], "q = (0, 0, 1/2)": [-43, -33, 17, 27, 45, 51, 54, 60, 69, 73, 88, 97, 97, 100, 118, 122, 131, 132, 134, 137, 144, 155, 156, 183, 199, 201, 221, 221, 244, 245, 277, 277, 286, 290, 419, 421, 532, 537, 547, 564, 575, 586], "q = (1/2, 0, 1/2)": [-40, -32, 18, 28, 28, 55, 59, 70, 74, 77, 93, 96, 104, 115, 115, 117, 127, 134, 135, 136, 142, 144, 152, 167, 196, 203, 222, 223, 243, 246, 276, 278, 288, 289, 418, 420, 535, 539, 542, 561, 573, 607], "q = (1/2, 1/2, 1/2)": [25, 25, 48, 48, 60, 60, 66, 66, 78, 78, 91, 91, 104, 104, 122, 122, 125, 125, 137, 137, 153, 153, 172, 172, 207, 207, 218, 218, 255, 255, 274, 274, 278, 278, 415, 415, 543, 543, 552, 552, 580, 580], "q = (1/2, 1/2, 0)": [25, 25, 48, 48, 58, 58, 63, 63, 65, 65, 96, 96, 115, 115, 116, 116, 126, 126, 137, 137, 156, 156, 173, 173, 206, 206, 218, 218, 255, 255, 274, 274, 278, 278, 415, 415, 545, 545, 552, 552, 577, 577], "q = (0, 1/2, 1/2)": [35, 35, 42, 42, 48, 48, 59, 59, 81, 81, 94, 94, 103, 103, 120, 120, 127, 127, 140, 140, 154, 154, 171, 171, 208, 208, 216, 216, 256, 256, 273, 273, 278, 278, 416, 416, 536, 536, 553, 553, 576, 576], "q = (0, 1/2, 0)": [37, 37, 38, 38, 51, 51, 63, 63, 85, 85, 94, 94, 107, 107, 116, 116, 127, 127, 131, 131, 152, 152, 177, 177, 208, 208, 216, 216, 257, 257, 273, 273, 278, 278, 416, 416, 541, 541, 557, 557, 570, 570]}, "dispersion_cm-1": {"(ζ, 0, 0)": {"ζ = 0": [-55, -12, 0, 0, 0, 38, 60, 67, 74, 85, 90, 93, 93, 117, 121, 125, 129, 130, 135, 139, 142, 159, 159, 163, 189, 209, 220, 223, 244, 245, 275, 277, 287, 294, 419, 421, 533, 537, 549, 564, 576, 591], "ζ = 1/4*": [-51, -31, 18, 26, 33, 40, 62, 72, 74, 82, 85, 95, 99, 114, 118, 122, 127, 128, 138, 141, 142, 150, 159, 164, 190, 208, 223, 223, 244, 245, 276, 277, 286, 293, 419, 420, 533, 538, 549, 562, 580, 593], "ζ = 1/2": [-45, -43, 26, 37, 37, 42, 69, 71, 73, 76, 94, 100, 103, 107, 117, 117, 125, 127, 132, 142, 147, 148, 158, 163, 191, 207, 224, 224, 244, 245, 276, 278, 286, 291, 418, 420, 534, 539, 548, 560, 584, 594]}, "(0, ζ, 0)": {"ζ = 0": [-18, -12, 0, 0, 0, 49, 60, 67, 74, 85, 88, 93, 96, 117, 121, 125, 127, 129, 130, 135, 142, 159, 159, 160, 189, 209, 220, 222, 244, 247, 275, 277, 287, 289, 419, 421, 537, 549, 555, 558, 572, 576], "ζ = 1/4*": [6, 21, 23, 34, 44, 59, 61, 64, 73, 88, 89, 90, 101, 116, 118, 122, 125, 127, 133, 135, 146, 156, 163, 167, 197, 210, 218, 219, 250, 252, 274, 275, 283, 284, 417, 419, 539, 546, 557, 557, 570, 573], "ζ = 1/2": [37, 37, 38, 38, 51, 51, 63, 63, 85, 85, 94, 94, 107, 107, 116, 116, 127, 127, 131, 131, 152, 152, 177, 177, 208, 208, 216, 216, 257, 257, 273, 273, 278, 278, 416, 416, 541, 541, 557, 557, 570, 570]}, "(0, 0, ζ)": {"ζ = 0": [-55, -12, 0, 0, 0, 38, 60, 67, 74, 85, 90, 93, 93, 117, 121, 125, 127, 129, 130, 139, 142, 149, 159, 183, 189, 209, 220, 223, 244, 245, 277, 277, 287, 290, 419, 421, 533, 537, 549, 562, 576, 586], "ζ = 1/4*": [-51, -24, 17, 19, 29, 40, 59, 65, 71, 78, 89, 94, 96, 111, 118, 122, 129, 130, 135, 138, 144, 151, 158, 182, 192, 206, 220, 222, 244, 245, 277, 277, 286, 290, 419, 421, 532, 537, 548, 563, 575, 586], "ζ = 1/2": [-43, -33, 17, 27, 45, 51, 54, 60, 69, 73, 88, 97, 97, 100, 118, 122, 131, 132, 134, 137, 144, 155, 156, 183, 199, 201, 221, 221, 244, 245, 277, 277, 286, 290, 419, 421, 532, 537, 547, 564, 575, 586]}}, "density_of_states": {"bin_width_cm-1": 40, "percent_of_modes": [6, 14, 14, 17, 5, 8, 11, 3, 0, 0, 5, 0, 0, 9, 6, 0], "percent_imaginary": 2.7}, "mean_frequency_cm-1": null, "zero_point_energy_meV_per_atom": null, "vibrational_entropy_J_per_K_mol_atoms": null, "isochoric_heat_capacity_J_per_K_mol_atoms": null}, "structure": {"cell": {"a": 6.508, "b": 6.556, "c": 8.225, "beta": 104.73}, "sites": [["Na", "2e", 0.2309, 0.25, 0.0451], ["Eu", "2e", 0.2234, 0.25, 0.546], ["P", "2e", 0.7828, 0.25, 0.7059], ["S", "2e", 0.5763, 0.25, 0.853], ["S", "2e", 0.6377, 0.25, 0.4533], ["S", "4f", 0.0171, 0.5029, 0.2455]], "relaxed_in": "r²SCAN", "starting_structure": "a calculated one from the Open Quantum Materials Database"}, "ground_state": {"method": "r²SCAN", "program": "our DFT code", "energy_above_hull_meV_per_atom": 10, "magnetic_order": "ferromagnetic", "kind_of_order_is_decided_in_this_method": false}, "notes_on_the_results": {"notes": ["There are imaginary modes at 4 of the 8 wavevectors that were calculated. The lowest calculated mode is 55i cm⁻¹ at Γ. It has 65% of its kinetic energy on S and 27% on Na, and moves the atoms mostly along b. So the crystal would distort at 0 K, unless zero-point motion prevents it. Heat can make such a structure stable, which harmonic phonons can't show.", "The sums over the modes don't count as values, since they need every mode to be real. With every imaginary mode, which is 2.7% of all, taken as a real one of the same size, the sums over the zone give a mean frequency of 213 cm⁻¹, a zero-point energy of 39.6 meV per atom, and at 298 K an entropy of 34.4 and a heat capacity of 22.1 J/(K·mol of atoms). The lowest gap in the spectrum runs from 183 to 189 cm⁻¹.", "The forces are those of its calculated ferromagnetic order at 0 K.", "The remaining notes are on the crystal's structure and ground state.", "The crystal lies 10 meV per atom above another structure of this formula, one from our own calculations in space group Ama2.", "The magnetic order is undecided, since the lowest states are too close to rank with confidence."]}, "run_times": {"this_property": ["Our DFT code, r²SCAN single point, 110 runs (spin-polarised): from 36 s (14 atoms, 192 k-points) to 8.1 min (28 atoms, 96 k-points) on 16 vCPUs (Intel Xeon), summing to 4.4 h.", "Our DFT code, PBEsol+U single point (14 atoms, 30 k-points, spin-polarised): 20 s on 4 vCPUs (Intel Xeon).", "Our DFT code, PBEsol+U single point (14 atoms, 120 k-points, spin-polarised): 18 s on 16 vCPUs (Intel Xeon).", "Our DFT code, PBEsol+U relaxation (14 atoms, 30 k-points, spin-polarised, 8 steps): 17 s on 16 vCPUs (Intel Xeon).", "Our DFT code, PBEsol+U single point with band energies, 3 runs (14 atoms, 120 k-points, spin-polarised): from 17 s (bands at 26 k-points) to 30 s (bands at 77 k-points) on 16 vCPUs (Intel Xeon), summing to 70 s.", "Our DFT code, PBEsol+U DFPT permittivity and Born charges with their ground state (14 atoms, 54 k-points, further k-points of its own for the field's response, spin-polarised): 1.7 min on 16 vCPUs (Intel Xeon).", "phonopy, phonon spectrum and thermal properties from given force constants (14 atoms): 3 s on 4 vCPUs (AMD EPYC).", "phonopy, phonon density of states from given force constants (14 atoms): 3 s on 4 vCPUs (AMD EPYC).", "phonopy, phonon dispersion from given force constants (14 atoms): 2 s on 4 vCPUs (AMD EPYC).", "Together these used 71 vCPU-hours."]}}